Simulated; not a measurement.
{"formula": "CaIn2F8", "space_group": "C2/m", "property": "point defect", "of": {"defect": "interstitial F"}, "method": {"name": "r²SCAN supercell at one k-point, searched from several starting structures in PBEsol, corrected for its size, and set against HSE06's band edges", "program": "VASP 6.6.1, with our DFT code for the band edges and the permittivity, and pydefect 0.10.1 for the correction"}, "notes": ["Charges from +1 to −1 were calculated, in a supercell of 88 atoms whose images lie 11.5 Å apart. There, at one mean-value k-point, away from Γ, VASP relaxed nine defect structures with PBEsol, and then, with r²SCAN, the best at each charge that the defect held. A relaxation stops, often at its first step in the second functional, once it is predicted to gain under 4 meV more in the first or 8 meV in the second, and that gain is counted. One that runs out of steps may have up to 50 meV left. The size correction (after Kumagai and Oba) uses a static permittivity of 5.0 to 10.6 by axis.", "The remaining notes are on the crystal's structure and ground state.", "The gap of a halide in r²SCAN is typically 25 to 35% too narrow, by our tests."], "caution": "Some of these results are doubtful; see the notes after them.", "structure": {"cell": {"a": 8.886, "b": 6.689, "c": 5.512, "beta": 103.21}, "sites": [["Ca", "2a", 0, 0, 0], ["In", "4i", 0.3192, 0, 0.5561], ["F", "4i", 0.1883, 0, 0.811], ["F", "4i", 0.438, 0, 0.2683], ["F", "8j", 0.1433, 0.1921, 0.3206]], "relaxed_in": "r²SCAN", "starting_structure": "a calculated one from the Alexandria database"}, "values": {"host_band_gap_eV": 6.9, "stable_charges": [1, 0, -1], "transition_levels": [{"charges": "+1/0", "above_valence_band_eV": 1.25, "below_conduction_band_eV": 5.65}, {"charges": "0/-1", "above_valence_band_eV": 2.77, "below_conduction_band_eV": 4.12}], "formation_energy_with_fermi_level_at_valence_band_top_eV": {"+1": 0.36, "0": 1.62, "-1": 4.39}, "formation_energy_with_fermi_level_in_mid_gap_eV": 0.94, "growth_for_these_energies": {"favours_the_defect": "most", "chemical_potentials_from_elements_at_0_K_eV": {"F": -1.09}, "in_equilibrium_with": ["the phases into which the crystal would decompose, in its place", "F₂ gas at 1000 K and 1 bar"]}, "opposite_growth": {"chemical_potentials_from_elements_at_0_K_eV": {"F": -3.72}, "in_equilibrium_with": ["the phases into which the crystal would decompose, in its place", "solid InF₃ from the Materials Project", "solid InF₂ from Alexandria"], "adds_to_formation_energy_eV": 2.63}, "unpaired_electrons": {"+1": 0, "0": 1, "-1": 0}, "capture_of_a_carrier": {"charge_before": 0, "captures": "electron", "zero_phonon_line_eV": 4.13, "relaxation_energy_eV": 2.56, "mean_phonon_energy_meV": null, "huang_rhys_factor": null, "classical_barrier_to_nonradiative_capture_eV": null, "emission_peak_if_radiative_eV": 1.56, "emission_width_at_300_K_eV": 0.95}}, "ground_state": {"method": "r²SCAN", "program": "our DFT code", "energy_above_hull_meV_per_atom": 33, "magnetic_order": "none"}, "notes_on_the_results": {"notes": ["Aligned by the mean electrostatic potential, HSE06's valence-band top lies 1.09 eV below r²SCAN's, and its conduction-band bottom 0.37 eV above r²SCAN's, whose gap is 5.45 eV with the supercell's settings. Unless it is said below, a deep level stays put while those edges move, so its depth changes by that edge's shift.", "At a charge of −1, it has 2 In at 2.20 Å and 4 F at 2.44 to 2.47 Å. At a charge of 0, with one unpaired electron and 87% of the atoms' spin on two F, it has 1 F at 1.99 Å, 1 In at 2.17 Å and 1 Ca at 2.29 Å, and one F atom has moved 0.9 Å away from it. At a charge of +1, it has 2 F at 1.70 to 1.72 Å.", "These energies put the crystal 33 meV per atom above its competing phases of other formulas, so it is taken as level with them, which narrows the chemical potentials' range or fixes them. From its element at 0 K, whatever else that would form, it costs 1.09 eV less.", "At a charge of 0 the defect can capture an electron from the conduction-band bottom, which frees 4.13 eV. The atoms then rearrange, by 22.7 amu^½ Å in mass-weighted distance, and give 2.56 eV to phonons, so the emission peaks at 1.56 eV. Of that relaxation, 0.56 eV is the correction for the cell's size, mostly for the ions' polarisation beyond it. The motion and its forces are only those within the cell. An atom moves by 1.5 Å or more, so that distance is too long if a like site lies nearer. By the forces that set off that motion, the phonons' mean energy is 43 meV, and so the Huang–Rhys factor is 60. That makes the band 0.78 eV wide at half its height in the cold, and 0.95 eV at 300 K. The two states' parabolas cross 0.24 eV up, which is the classical barrier to capture without light. Any error in HSE06's gap passes into these energies. One pair of parabolas doesn't describe so long a move, so the phonons' energy, the Huang–Rhys factor and the barrier can't be trusted. The electron is taken from its band's edge, though by this method it first traps itself in this crystal, by 0.52 eV, which would lower the zero-phonon line by as much. In our tests in GaN, this method's emission peaks were 0.15 to 0.9 eV too low.", "F₂ is taken as no richer than at 1000 K and 1 bar, and all else is at 0 K. With the Fermi level less than 2.51 eV below the conduction-band bottom its energy is below zero, so it would form until it had pushed the Fermi level back.", "By this method, the last hole at a charge of +1 is bound hardly more deeply, if at all, than one that traps itself in the perfect crystal, which gains 1.89 eV with its self-interaction avoided. So it may belong or pass to the host, and that charge may not be stable. Each charge's spin was chosen at a k-point that splits degenerate levels, and in PBEsol unless another came close there, so a higher one may be the true one. Only its likeliest places were calculated, so a lower one may have been missed. Only the nearest neighbours are listed, so longer bonds may be left out. HSE06 often makes so wide a gap too narrow, by a few tenths of an eV or, in the widest, by over 2 eV, so levels may lie further from one edge or both than is given, and one just inside the true gap may be missed. The edges' error also passes into the formation energies of charged states, and of those with a shallow or localised carrier."], "on_the_method": {"known_error": "This sort of defect wasn't checked systematically, but donors' levels deeper than 0.1 eV were 0.4 eV from measured ones on average, and anion vacancies' 0.6 eV; formation energies were 0.5 eV off for Schottky and Frenkel pairs, nearly all in halides, and a like calculation of neutral oxygen vacancies was 0.8 eV off."}}, "run_times": {"this_property": ["Our DFT code, r²SCAN single point (11 atoms, 60 k-points): 13 s on 4 vCPUs (Intel Xeon).", "Our DFT code, HSE06 single point (11 atoms, 36 k-points): 15 s on 16 vCPUs (AMD EPYC).", "Our DFT code, r²SCAN single point with band energies (11 atoms, 147 k-points, bands at 4 k-points): 11 s on 4 vCPUs (Intel Xeon).", "Our DFT code, r²SCAN DFPT Γ-point phonons, permittivity and Born charges with their ground state (11 atoms, 60 k-points, further k-points of its own for the field's response): 20 s on 16 vCPUs (AMD EPYC).", "pydefect, finite-size charge corrections, 11 runs: 2 to 3 s each on 4 vCPUs (AMD EPYC), summing to 29 s.", "Its runs, timed or not, include those on the perfect crystal, and any on an element, but not those behind its hull of competing phases."]}}